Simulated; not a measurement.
{"formula": "HfVMn4", "space_group": "R3m", "property": "relaxed structure and formation energy", "method": {"name": "r²SCAN", "program": "dft", "known_error": "On magnetic metals in our tests, it missed measured formation enthalpies by 0.08 eV per atom and volumes by 2% on average. Its competing phases and elements may have used any of our builds. Put on one zero, their energies agreed within 0.13 meV per atom in nine of ten, but about one magnetic run in fifty ended in another state."}, "notes": ["A learned potential took the relaxation's first steps, and DFT finished it. No distortion of lower symmetry was looked for, except any that an order of spins or orbitals brings, so the crystal may be unstable against one.", "The values with spin–orbit coupling rest on a further run, with no atom moved and the spins started along c. All the others leave it out.", "The hull is built from a list of measured and predicted phases of these elements, in the same method. Most of those were relaxed by a learned potential and then loosely by DFT, which in a few left the potential's cell as it was.", "In our tests the cohesive energies of 22 transition metals missed by 0.4 eV per atom on average, and a compound carries its elements' errors in proportion.", "The states at the Fermi level are averaged over about 0.1 eV.", "A label such as Mn1 counts that element's sites, in the structure's order.", "The formation energy is relative to hcp Hf, bcc V and antiferromagnetic δ-Mn (lower in r²SCAN than its usual form).", "Our list of phases has no other structure of this formula, so none was compared.", "r²SCAN can give a metal moments that are too large, or that the real one lacks, and can choose the wrong order.", "r²SCAN's large moments on Mn made several metals' volumes over 5% too large in our tests."], "structure": {"cell": {"a": 5.117, "c": 11.791}, "sites": [["Hf", "3a", 0, 0, 0], ["V", "3a", 0, 0, 0.2547], ["Mn", "3a", 0, 0, 0.6282], ["Mn", "9b", 0.1669, 0.8331, 0.4614]], "relaxed_in": "r²SCAN", "before_relaxation": {"source": "a calculated one from the Alexandria database", "space_group": "F-43m", "cell": {"a": 6.8}, "sites": [["Hf", "4a", 0, 0, 0], ["V", "4c", 0.25, 0.25, 0.25], ["Mn", "16e", 0.6246, 0.6246, 0.6246]]}}, "values": {"formation_energy_eV_per_atom": -0.036, "energy_above_hull_meV_per_atom": 140, "cohesive_energy_eV_per_atom": 4.03, "band_gap_eV": 0.0, "states_at_fermi_level_per_eV_per_atom": 0.75, "unenhanced_sommerfeld_coefficient_mJ_per_K2_per_mol_of_atoms": 1.76, "density_g_per_cm3": 8.37, "volume_Å3_per_atom": 14.85, "magnetic_order": "ferrimagnetic", "kind_of_order_is_decided_in_this_method": true, "net_moment_μB_per_formula_unit": 3.9, "formation_energy_with_spin_orbit_eV_per_atom": -0.038, "band_gap_with_spin_orbit_eV": 0.0, "states_at_fermi_level_with_spin_orbit_per_eV_per_atom": 0.76, "dimensions_of_bonding": 3, "is_polar": true, "nearest_neighbours_Å": {"Mn–Mn": 2.46, "Hf–Mn": 2.83, "V–Mn": 2.85}, "neighbours": {"Hf": "12 Mn (3 at 2.83, 6 at 2.97 and 3 at 2.99 Å) and 4 V (1 at 3.00 and 3 at 3.10 Å)", "V": "12 Mn (3 at 2.85, 6 at 2.96 and 3 at 2.99 Å) and 4 Hf (1 at 3.00 and 3 at 3.10 Å)", "Mn1": "6 Mn at 2.46 Å, 3 Hf at 2.99 Å and 3 V at 2.99 Å [icosahedron]", "Mn2": "6 Mn (2 at 2.46 and 4 at 2.56 Å), 3 Hf (1 at 2.83 and 2 at 2.97 Å) and 3 V (1 at 2.85 and 2 at 2.96 Å) [icosahedron]"}, "lowest_mixture_of_other_formulas": [{"formula": "HfMn2", "space_group": "P6_3/mmc", "share_of_atoms": 0.5, "formation_energy_eV_per_atom": -0.192, "structure_is_from": "the Materials Project"}, {"formula": "VMn2", "space_group": "I4/mmm", "share_of_atoms": 0.5, "formation_energy_eV_per_atom": -0.161, "structure_is_by_analogy": true}], "energy_above_that_mixture_meV_per_atom": 140}, "notes_on_the_results": {"notes": ["The crystal's relaxation began in space group F-43m with 6 atoms in the primitive cell, and didn't keep that symmetry."]}, "run_times": {"relaxation_and_ground_state": ["The learned potential PET-OMat, first guess at the structure, which DFT may not use (6 atoms): 11 s on 4 vCPUs (AMD EPYC).", "r²SCAN single point, 5 runs (6 atoms, spin-polarised): from 22 s (5×5×5 k-mesh) to 46 s (432 k-points, light settings) on 4 vCPUs (Intel Xeon), summing to 2.8 min.", "r²SCAN relaxation (6 atoms, 8×8×8 k-mesh, spin-polarised, 5 steps): 30 s on 4 vCPUs (Intel Xeon).", "r²SCAN relaxation, 5 runs (spin-polarised): from 17 s (6 atoms, 8×8×8 k-mesh, 11 steps) to 39 s (12 atoms, 256 k-points, 8 steps) on 16 vCPUs, summing to 2.6 min.", "r²SCAN single point, 27 runs: from 7 s (6 atoms, 7×7×7 k-mesh, light settings) to 1.9 min (12 atoms, 216 k-points, spin-polarised, light settings) on 4 vCPUs (Intel Xeon), summing to 17 min.", "r²SCAN single point, 2 runs (12 atoms, spin-polarised): 29 s (216 k-points, light settings) and 84 s (500 k-points) on 16 vCPUs (Intel Xeon).", "r²SCAN single point with band energies (6 atoms, 10×10×10 k-mesh, bands at 278 k-points, spin-polarised): 23 s on 16 vCPUs (AMD EPYC).", "r²SCAN single point with density of states (6 atoms, 6×6×6 k-mesh, 12×12×12 k-mesh for the density of states, spin-polarised): 49 s on 4 vCPUs (Intel Xeon).", "r²SCAN+SOC single point with density of states (6 atoms, 6×6×6 k-mesh, 12×12×12 k-mesh for the density of states): 54 s on 16 vCPUs (AMD EPYC).", "Together these used 2.9 vCPU-hours."]}}